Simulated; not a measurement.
{"series": "Ions by the loss of Me from SnMe₄₋ₙClₙ, in the gas", "what_changes": "the number of Me ligands that Cl replaces, n", "about": "These values are gathered from the members' own records, and the series may have further members that aren't given here. A pair of members is compared in the methods that have both. The methods disagree on it if two put it in opposite orders, each by more than any stated margin, and it's otherwise too close to tell if one is within that margin. Signs are counted likewise. A percentage is null where the mean size is within the margin. Agreement between methods doesn't show that they're right.", "quantities": [{"quantity": "the threshold at 0 K of dissociative attachment, with the electron on what is lost, in eV", "methods_and_checks": ["A threshold is the least energy that an electron has to bring for the parts at rest, with no barrier or resonance calculated, and a negative one means that the step gives out energy. Single points in PySCF, in a triple-zeta basis with diffuse functions (quadruple zeta for CCSD(T)), on ωB97X-D3(BJ) structures, with a shared spin–orbit shift and, unless the value is vertical, zero-point energy. A member may never have been made. Each ion has the lowest form that any start reached. Other isomers weren't searched for, and may lie lower. Thresholds of attachment aren't checked against measurements."], "members": [{"member": "e⁻ + SnMe4 → SnMe3 + CH3⁻", "ωB97M-V": 2.95, "PBE0-D3(BJ)": 2.97, "r²SCAN-D4": 2.83, "B2GP-PLYP-D3(BJ)": 2.98, "CCSD(T)": 2.96}, {"member": "e⁻ + SnMe2Cl2 → SnMeCl2 + CH3⁻", "ωB97M-V": 2.87, "PBE0-D3(BJ)": 2.88, "r²SCAN-D4": 2.73, "B2GP-PLYP-D3(BJ)": 2.9, "CCSD(T)": 2.9}, {"member": "e⁻ + SnMeCl3 → SnCl3 + CH3⁻", "ωB97M-V": 2.86, "PBE0-D3(BJ)": 2.87, "r²SCAN-D4": 2.73, "B2GP-PLYP-D3(BJ)": 2.9, "CCSD(T)": 2.91}], "agreement": {"margin": 0.05, "all methods": {"on_each_member's_sign": {"agree": 3, "disagree": 0}, "on_each_pair's_order": {"agree": 1, "disagree": 0, "too_close_to_tell": 2}}, "PBE0-D3(BJ) against ωB97M-V": {"on_each_member's_sign": {"agree": 3, "disagree": 0}, "on_each_pair's_order": {"agree": 2, "disagree": 0, "too_close_to_tell": 1}, "mean_difference": 0.0133, "mean_absolute_difference_as_percent_of_the_mean_size": 0.5, "mean_absolute_difference_in_changes_between_members_as_percent_of_their_mean_size": 11.1}, "r²SCAN-D4 against ωB97M-V": {"on_each_member's_sign": {"agree": 3, "disagree": 0}, "on_each_pair's_order": {"agree": 2, "disagree": 0, "too_close_to_tell": 1}, "mean_difference": -0.13, "mean_absolute_difference_as_percent_of_the_mean_size": 4.5, "mean_absolute_difference_in_changes_between_members_as_percent_of_their_mean_size": 22.2}, "B2GP-PLYP-D3(BJ) against ωB97M-V": {"on_each_member's_sign": {"agree": 3, "disagree": 0}, "on_each_pair's_order": {"agree": 2, "disagree": 0, "too_close_to_tell": 1}, "mean_difference": 0.0333, "mean_absolute_difference_as_percent_of_the_mean_size": 1.2, "mean_absolute_difference_in_changes_between_members_as_percent_of_their_mean_size": 11.1}, "CCSD(T) against ωB97M-V": {"on_each_member's_sign": {"agree": 3, "disagree": 0}, "on_each_pair's_order": {"agree": 1, "disagree": 0, "too_close_to_tell": 2}, "mean_difference": 0.03, "mean_absolute_difference_as_percent_of_the_mean_size": 1.0, "mean_absolute_difference_in_changes_between_members_as_percent_of_their_mean_size": 44.4}}}, {"quantity": "the threshold at 0 K of dissociative ionisation, in eV", "methods_and_checks": ["A threshold is the least energy that an electron has to bring for the parts at rest, with no barrier or resonance calculated, and a negative one means that the step gives out energy. Single points in PySCF, in a triple-zeta basis with diffuse functions (quadruple zeta for CCSD(T)), on ωB97X-D3(BJ) structures, with a shared spin–orbit shift and, unless the value is vertical, zero-point energy. A member may never have been made. Each ion has the lowest form that any start reached. Other isomers weren't searched for, and may lie lower. The check that follows covers only the members that are marked as within it. On 16 measured thresholds of dissociative ionisation (of halomethanes, three hydrides and three carbonyls), ωB97M-V is off by a mean of 0.25 eV (2.1%), which passes the limit of 3% that was set beforehand, as do its trends."], "members": [{"member": "e⁻ + SnMe4 → SnMe3⁺ + CH3 + 2 e⁻", "ωB97M-V": 9.3, "PBE0-D3(BJ)": 9.19, "r²SCAN-D4": 9.1, "B2GP-PLYP-D3(BJ)": 9.22, "CCSD(T)": 9.38}, {"member": "e⁻ + SnMe2Cl2 → SnMeCl2⁺ + CH3 + 2 e⁻", "ωB97M-V": 10.7, "PBE0-D3(BJ)": 10.59, "r²SCAN-D4": 10.48, "B2GP-PLYP-D3(BJ)": 10.62, "CCSD(T)": 10.73}, {"member": "e⁻ + SnMeCl3 → SnCl3⁺ + CH3 + 2 e⁻", "ωB97M-V": 11.59, "PBE0-D3(BJ)": 11.5, "r²SCAN-D4": 11.38, "B2GP-PLYP-D3(BJ)": 11.53, "CCSD(T)": 11.6}], "agreement": {"margin": 0.05, "all methods": {"on_each_member's_sign": {"agree": 3, "disagree": 0}, "on_each_pair's_order": {"agree": 3, "disagree": 0}}, "PBE0-D3(BJ) against ωB97M-V": {"on_each_member's_sign": {"agree": 3, "disagree": 0}, "on_each_pair's_order": {"agree": 3, "disagree": 0}, "mean_difference": -0.103, "mean_absolute_difference_as_percent_of_the_mean_size": 1.0, "mean_absolute_difference_in_changes_between_members_as_percent_of_their_mean_size": 0.9}, "r²SCAN-D4 against ωB97M-V": {"on_each_member's_sign": {"agree": 3, "disagree": 0}, "on_each_pair's_order": {"agree": 3, "disagree": 0}, "mean_difference": -0.21, "mean_absolute_difference_as_percent_of_the_mean_size": 2.0, "mean_absolute_difference_in_changes_between_members_as_percent_of_their_mean_size": 0.9}, "B2GP-PLYP-D3(BJ) against ωB97M-V": {"on_each_member's_sign": {"agree": 3, "disagree": 0}, "on_each_pair's_order": {"agree": 3, "disagree": 0}, "mean_difference": -0.0733, "mean_absolute_difference_as_percent_of_the_mean_size": 0.7, "mean_absolute_difference_in_changes_between_members_as_percent_of_their_mean_size": 0.9}, "CCSD(T) against ωB97M-V": {"on_each_member's_sign": {"agree": 3, "disagree": 0}, "on_each_pair's_order": {"agree": 3, "disagree": 0}, "mean_difference": 0.04, "mean_absolute_difference_as_percent_of_the_mean_size": 0.4, "mean_absolute_difference_in_changes_between_members_as_percent_of_their_mean_size": 3.1}}}, {"quantity": "the threshold at 0 K of dissociative attachment, with the electron on what remains, in eV", "methods_and_checks": ["A threshold is the least energy that an electron has to bring for the parts at rest, with no barrier or resonance calculated, and a negative one means that the step gives out energy. Single points in PySCF, in a triple-zeta basis with diffuse functions (quadruple zeta for CCSD(T)), on ωB97X-D3(BJ) structures, with a shared spin–orbit shift and, unless the value is vertical, zero-point energy. A member may never have been made. Each ion has the lowest form that any start reached. Other isomers weren't searched for, and may lie lower. Thresholds of attachment aren't checked against measurements."], "members": [{"member": "e⁻ + SnMe4 → SnMe3⁻ + CH3", "ωB97M-V": 1.44, "PBE0-D3(BJ)": 1.42, "r²SCAN-D4": 1.19, "B2GP-PLYP-D3(BJ)": 1.37, "CCSD(T)": 1.39}, {"member": "e⁻ + SnMe2Cl2 → SnMeCl2⁻ + CH3", "ωB97M-V": -0.21, "PBE0-D3(BJ)": -0.21, "r²SCAN-D4": -0.4, "B2GP-PLYP-D3(BJ)": -0.29, "CCSD(T)": -0.22}, {"member": "e⁻ + SnMeCl3 → SnCl3⁻ + CH3", "ωB97M-V": -1.17, "PBE0-D3(BJ)": -1.19, "r²SCAN-D4": -1.37, "B2GP-PLYP-D3(BJ)": -1.28, "CCSD(T)": -1.17}], "agreement": {"margin": 0.05, "all methods": {"on_each_member's_sign": {"agree": 3, "disagree": 0}, "on_each_pair's_order": {"agree": 3, "disagree": 0}}, "PBE0-D3(BJ) against ωB97M-V": {"on_each_member's_sign": {"agree": 3, "disagree": 0}, "on_each_pair's_order": {"agree": 3, "disagree": 0}, "mean_difference": -0.0133, "mean_absolute_difference_as_percent_of_the_mean_size": 1.4, "mean_absolute_difference_in_changes_between_members_as_percent_of_their_mean_size": 0.8}, "r²SCAN-D4 against ωB97M-V": {"on_each_member's_sign": {"agree": 3, "disagree": 0}, "on_each_pair's_order": {"agree": 3, "disagree": 0}, "mean_difference": -0.213, "mean_absolute_difference_as_percent_of_the_mean_size": 22.7, "mean_absolute_difference_in_changes_between_members_as_percent_of_their_mean_size": 2.3}, "B2GP-PLYP-D3(BJ) against ωB97M-V": {"on_each_member's_sign": {"agree": 3, "disagree": 0}, "on_each_pair's_order": {"agree": 3, "disagree": 0}, "mean_difference": -0.0867, "mean_absolute_difference_as_percent_of_the_mean_size": 9.2, "mean_absolute_difference_in_changes_between_members_as_percent_of_their_mean_size": 1.5}, "CCSD(T) against ωB97M-V": {"on_each_member's_sign": {"agree": 3, "disagree": 0}, "on_each_pair's_order": {"agree": 3, "disagree": 0}, "mean_difference": -0.02, "mean_absolute_difference_as_percent_of_the_mean_size": 2.1, "mean_absolute_difference_in_changes_between_members_as_percent_of_their_mean_size": 1.9}}}]}